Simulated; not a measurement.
{"formula": "TeO2", "space_group": "P4_12_12", "property": "relaxed structure and ground state", "method": {"name": "revPBE", "program": "dft", "in_general": "The crystal is relaxed with density functional theory in a plane-wave PAW code, using revPBE, a GGA functional, with spin. DFT starts from a learned potential's guess (PET-MAD or PET-OMat) where that lies near the starting structure, and from the starting structure too where the guess goes far. A few collinear magnetic orders are tried wherever a moment survives, and the relaxation keeps the starting symmetry unless such an order lowers it. All this is at 0 K, for perfectly ordered crystals, without zero-point energy, spin–orbit coupling, a Hubbard U or long-range dispersion forces."}, "structure": {"cell": {"a": 5.144, "c": 7.86}, "sites": [["Te", "4a", 0.049, 0.049, 0], ["O", "8b", 0.1495, 0.2651, 0.1847]], "relaxed_in": "revPBE", "starting_structure": "a measured one from the Crystallography Open Database", "before_relaxation": {"space_group": "P4_12_12", "cell": {"a": 4.808, "c": 7.612}, "sites": [["Te", "4a", 0.0268, 0.0268, 0], ["O", "8b", 0.1386, 0.2576, 0.1862]]}}, "values": {"volume_Å3_per_atom": 17.33, "density_g_per_cm3": 5.1, "formation_energy_eV_per_atom": -0.84, "band_gap_eV": 2.7, "least_direct_gap_eV": 2.84, "magnetic_order": "none"}, "measured": ["Measured at an unlisted temperature: a = 4.808 Å and c = 7.612 Å (Journal of Physics C 21, 4611, 1988; COD 1530871). The relaxed volume is 18.2% larger. In the measured cell, the relaxed fractional coordinates put every atom within 0.16 Å of its measured place."], "notes_on_the_results": {"notes": ["Relaxed TeO₂: space group P4_12_12, 12 atoms in the primitive cell, 17.33 Å³ per atom, 5.10 g/cm³", "Neighbours: Te has 4 O (2 at 1.90 and 2 at 2.19 Å, the nearest two 105° apart). O has 2 Te at 1.90 and 2.19 Å (140° apart).", "Formation energy: −0.840 eV per atom, from trigonal Te (space group P3_121) and O₂ molecules.", "Magnetism: no moments survive from a start with parallel spins.", "Band gap (revPBE): 2.70 eV, indirect, from Γ to a point near k = (0.25, 0.25, 0). The least direct gap is 2.84 eV, at a point near k = (0.21, 0.21, 0). Here k is in the reciprocal axes of the conventional cell."]}, "run_times": {"this_calculation": ["revPBE single point, 2 runs (12 atoms): 5 s (245 k-points) and 8 s (75 k-points, spin-polarised) on 4 vCPUs (AMD EPYC).", "revPBE relaxation, 2 runs (12 atoms, 75 k-points): 6 s (2 steps) and 41 s (13 steps) on 4 vCPUs (AMD EPYC).", "revPBE single point with band energies, 2 runs (12 atoms, 75 k-points): 5 s (bands at 11 k-points) and 10 s (bands at 40 k-points) on 4 vCPUs (AMD EPYC).", "Together these used 5.0 vCPU-minutes."]}}